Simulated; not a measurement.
{"formula": "Mg4RuIrGe2", "space_group": "P-6m2", "property": "phonon-limited electrical resistivity", "method": {"name": "Harmonic phonons and their coupling to the electrons by linear response in r²SCAN, without spin–orbit coupling, and then the Boltzmann equation, whose result our own script scales to the converged plasma energy", "program": "dft", "known_error": "In our tests it gave 0.35 to 1.6 times the measured resistivities of 37 compounds, and typically 0.85 times."}, "notes": ["The mesh of phonons stands for a supercell 13 Å wide. The electrons' smearing of 0.4 eV, with which the phonons were calculated, can hide a weak charge-density wave. For the sums over the Fermi surface, the phonons and their coupling were interpolated onto a much denser mesh.", "The resistivity that is given without an axis is the inverse of the conductivity's mean over directions, the mean free path is a mean too, and the plasma energy a root mean square.", "Spin–orbit coupling is left out, which may matter with Ir.", "In our tests on 20 superconductors, λ in r²SCAN was typically 1.5 times the value inferred from experiment."], "caution": "Some of these results are doubtful; see the notes after them.", "structure": {"cell": {"a": 4.255, "c": 8.87}, "sites": [["Mg", "2g", 0, 0, 0.3325], ["Mg", "2h", "1/3", "2/3", 0.1685], ["Ru", "1a", 0, 0, 0], ["Ir", "1d", "1/3", "2/3", 0.5], ["Ge", "1e", "2/3", "1/3", 0], ["Ge", "1f", "2/3", "1/3", 0.5]], "relaxed_in": "r²SCAN", "starting_structure": "a calculated one from the Open Quantum Materials Database"}, "values": {"resistivity_300K_microohm_cm": 29, "resistivity_by_axis_300K_microohm_cm": {"a": 22, "c": 97}, "resistivity_rise_300K_percent_per_K": 0.35, "resistivity_77K_microohm_cm": 5.5, "resistivity_of_8nm_wire_along_best_of_three_axes_300K_microohm_cm": 31, "current_weighted_mean_free_path_300K_nm": 5.1, "drude_lifetime_300K_fs": 6.4, "electronic_thermal_conductivity_by_wiedemann_franz_300K_W_per_m_K": 25, "plasma_energy_eV": 5.1, "plasma_energy_by_axis_eV": {"a": 6.0, "c": 2.4}, "root_mean_square_fermi_speed_1e6_m_per_s": 0.56, "states_of_both_spins_at_fermi_level_per_eV_per_atom": 0.55, "electron_phonon_coupling_lambda": 0.58, "transport_electron_phonon_coupling": 0.73, "phonon_energy_below_which_half_of_the_transport_coupling_lies_meV": 10, "phonon_energy_below_which_half_of_the_resistivity_at_77K_lies_meV": 8.8}, "ground_state": {"method": "r²SCAN", "program": "dft", "energy_above_hull_meV_per_atom": 27, "magnetic_order": "none"}, "notes_on_the_results": {"notes": ["The density of states is averaged over much less than 0.1 eV, and a mean over that range differs from it.", "In μΩ cm, the resistivity is 1207 times the transport coupling, λ_tr, over the square of the plasma energy in eV, times 0.97 for how fully 300 K excites the phonons, and times 0.89 for the rest: the current favours the states that scatter least, and the bands change within kT of the Fermi level. The rise with temperature and the value at 77 K are by Ziman's formula, which at 77 K lay 10 to 80% above the full Boltzmann equation in our tests.", "The wire is a square one along a, the best of three directions at right angles, whose walls scatter every electron diffusely. Wires in other directions may differ: in our two tests on cubic metals, they gave up to 7% more in NiAl, and about twice as much in ReO₃.", "The mean free path isn't scaled to the converged plasma energy, and its convergence with the mesh for the Fermi surface wasn't checked. With an eighth of the points on the mesh for the Fermi surface, the resistivity comes out 1% higher, and the wire's differs by 1%. The full mesh's density of states is within 3% of the converged one. The phonons' own mesh wasn't refined. At q = (0.5, 0, 0) and q = (0.5, 0, 0.5) in the reciprocal axes of the cell that is given, where a distortion would double the primitive cell, the phonons are merely interpolated, so an instability there could be missed."]}, "run_times": {"this_property": ["r²SCAN single point, 2 runs (8 atoms): 8 s (81 k-points) and 22 s (864 k-points) on 4 vCPUs (Intel Xeon).", "r²SCAN relaxation (8 atoms, 405 k-points, 5 steps): 21 s on 4 vCPUs (Intel Xeon).", "r²SCAN relaxation (8 atoms, 864 k-points, 5 steps): 17 s on 16 vCPUs (Intel Xeon).", "r²SCAN DFPT electron–phonon coupling with its ground state, Boltzmann resistivity and Eliashberg equations (8 atoms, 486 k-points, 18-point q-mesh, 9,216-point fine k- and q-mesh): 11 min on 60 vCPUs (Intel Xeon).", "Together these used 11 vCPU-hours."]}}